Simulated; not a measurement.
{"formula": "Sr6IrPt", "space_group": "Amm2", "property": "orbital make-up of the electronic states", "method": {"name": "r²SCAN+rVV10, with Löwdin's projections of the states", "program": "our DFT code", "known_error": "In our tests on 61 crystals, our DFT code and VASP agreed within 0.05 eV on a centre and 1 point on a share nine times in ten, but another choice of orbitals often changes a share by 10 to 60% of itself, and typically moves a centre by 0.1 eV, or by 0.3 for an early metal's d and 0.7 for a metal's p."}, "notes": ["Our DFT code projects the states on free atoms' orbitals, made orthogonal by Löwdin's method, and our own script averages over energy, so counts and shares are approximate.", "A shell's centre is the mean energy of the middle 80% of its filled states, over all its element's atoms, and its marks are the means around their 10% and 90% points. Its count includes its share of the bonds, so a formally empty shell has one too.", "Energies are from the Fermi level, and states are counted down to −12 eV. A shell may have gaps between its marks, so its centre is a mean and needn't be a level. Weight in a distant band can pull a mark far out, and the centre too.", "Densities of states are of both spins, and are converged to about 5%, except beside narrow peaks and in dips. Those at the Fermi level are averaged over about 0.1 eV, so beside a steep edge they take in its tail.", "The rest of the states lies in shells that aren't named, such as most elements' outer s, or in no orbital, as between the atoms. Most metals' empty p shells aren't projected on, so their neighbours' counts and shares take in part of that weight.", "The empty d shell of Sr is projected on for the shares, and not for the counts.", "The d shell of Sr is wide enough to take in part of the neighbours' states, so its weight at the Fermi level can be too high.", "These states are calculated without spin–orbit coupling, which would split Ir 5d and Pt 5d."], "structure": {"cell": {"a": 9.85, "b": 4.283, "c": 13.872}, "sites": [["Sr", "2a", 0, 0, 0], ["Sr", "2b", 0.5, 0, 0.1717], ["Sr", "4c", 0.1753, 0, 0.7416], ["Sr", "4c", 0.3154, 0, 0.4346], ["Ir", "2a", 0, 0, 0.3484], ["Pt", "2b", 0.5, 0, 0.828]], "relaxed_in": "r²SCAN+rVV10", "starting_structure": "a calculated one from the Open Quantum Materials Database"}, "values": {"filled_shells": {"Ir 5d": {"electrons_per_atom": 8.9, "centre_eV": -1.69, "lower_mark_eV": -2.0, "upper_mark_eV": -1.2}, "Pt 5d": {"electrons_per_atom": 9.6, "centre_eV": -2.87, "lower_mark_eV": -3.1, "upper_mark_eV": -2.6}}, "states_at_the_fermi_level_per_eV_per_atom": 0.6, "mean_states_per_eV_per_atom_in_ranges_from_the_fermi_level": {"−1.5 to 0 eV": 0.6, "−0.3 to 0 eV": 0.62, "0 to 0.3 eV": 0.46, "0 to 1.5 eV": 0.96}, "shares_at_the_fermi_level_percent": {"Sr 4d": 66, "Ir 5d": 7, "Pt 5d": 2, "the rest": 25}, "states_at_the_fermi_level_per_eV_per_atom_of_its_element": {"Sr 4d": 0.53, "Ir 5d": 0.33, "Pt 5d": 0.1}}, "ground_state": {"method": "r²SCAN+rVV10", "program": "our DFT code", "energy_above_hull_meV_per_atom": 29, "magnetic_order": "none"}, "notes_on_the_results": {"notes": ["Within 1.5 eV of the Fermi level the density of states, per eV and atom and averaged over about 0.1 eV, is highest (1.49) at +1.05 eV. Within 1.5 eV of the Fermi level it is lowest (0.41) at −0.75 eV."]}, "run_times": {"this_property": ["Our DFT code, r²SCAN+rVV10 single point with density of states, 2 runs (8 atoms, 324 k-points, 1,792-point k-mesh for the density of states): 65 to 75 s each on 16 vCPUs (AMD EPYC).", "Of these, the runs added for the analysis of the shells (methods run: r²SCAN+rVV10) used 20 vCPU-minutes.", "Of these, the runs added for the analysis of the Fermi level (methods run: r²SCAN+rVV10) used 17 vCPU-minutes.", "A calculation may also rest on runs that weren't added for it."]}}